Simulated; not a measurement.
{"formula": "CuNiTe2", "space_group": "P-4m2", "property": "orbital make-up of the electronic states", "method": {"name": "r²SCAN+rVV10, with Löwdin's projections of the states", "program": "our DFT code", "known_error": "In our tests on 61 crystals, our DFT code and VASP agreed within 0.05 eV on a centre and 1 point on a share nine times in ten, but another choice of orbitals often changes a share by 10 to 60% of itself, and typically moves a centre by 0.1 eV, or by 0.3 for an early metal's d and 0.7 for a metal's p."}, "notes": ["Our DFT code projects the states on free atoms' orbitals, made orthogonal by Löwdin's method, and our own script averages over energy, so counts and shares are approximate.", "A shell's centre is the mean energy of the middle 80% of its filled states, over all its element's atoms, and its marks are the means around their 10% and 90% points. Its count includes its share of the bonds, so a formally empty shell has one too.", "Energies are from the Fermi level, and states are counted down to −12 eV, or −17 for Te 5s and Te 5p. A shell may have gaps between its marks, so its centre is a mean and needn't be a level. Weight in a distant band can pull a mark far out, and the centre too.", "Densities of states are of both spins, and are converged to about 5%, except beside narrow peaks and in dips. Those at the Fermi level are averaged over about 0.1 eV, so beside a steep edge they take in its tail.", "The rest of the states lies in shells that aren't named, such as most elements' outer s, or in no orbital, as between the atoms. Most metals' empty p shells aren't projected on, so their neighbours' counts and shares take in part of that weight.", "These states are calculated without spin–orbit coupling, which would split Te 5p."], "values": {"filled_shells": {"Cu 3d": {"electrons_per_atom": 9.7, "centre_eV": -3.26, "lower_mark_eV": -4.4, "upper_mark_eV": -1.8}, "Ni 3d": {"electrons_per_atom": 8.9, "centre_eV": -1.76, "lower_mark_eV": -3.4, "upper_mark_eV": -0.5}, "Te 5s": {"electrons_per_atom": 1.9, "centre_eV": -11.63, "lower_mark_eV": -12.6, "upper_mark_eV": -6.6}, "Te 5p": {"electrons_per_atom": 4.3, "centre_eV": -3.4, "lower_mark_eV": -5.6, "upper_mark_eV": -0.6}}, "states_at_the_fermi_level_per_eV_per_atom": 0.72, "mean_states_per_eV_per_atom_in_ranges_from_the_fermi_level": {"−1.5 to 0 eV": 0.9, "−0.3 to 0 eV": 0.82, "0 to 0.3 eV": 0.66, "0 to 1.5 eV": 0.48}, "shares_at_the_fermi_level_percent": {"Te 5p": 47, "Ni 3d": 38, "Cu 3d": 9, "Te 5s": 1, "the rest": 5}, "states_at_the_fermi_level_per_eV_per_atom_of_its_element": {"Cu 3d": 0.25, "Ni 3d": 1.07, "Te 5s": 0.016, "Te 5p": 0.68}}, "structure": {"cell": {"a": 3.773, "c": 6.035}, "sites": [["Cu", "1a", 0, 0, 0], ["Ni", "1b", 0.5, 0.5, 0], ["Te", "2g", 0, 0.5, 0.2818]], "relaxed_in": "r²SCAN+rVV10", "starting_structure": "a calculated one from the Alexandria database"}, "ground_state": {"method": "r²SCAN+rVV10", "program": "our DFT code", "energy_above_hull_meV_per_atom": 96, "magnetic_order": "none"}, "notes_on_the_results": {"notes": ["Within 1.5 eV of the Fermi level the density of states, per eV and atom and averaged over about 0.1 eV, is highest (1.86) at the lower end of that range. Within 1.5 eV of the Fermi level it is lowest (0.16) at the upper end of that range."]}, "run_times": {"this_property": ["Our DFT code, r²SCAN+rVV10 single point with density of states (4 atoms, 600 k-points, 3,179-point k-mesh for the density of states): 35 s on 4 vCPUs (AMD EPYC)."]}}